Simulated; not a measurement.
{"formula": "Ho2Zn(SO4)2(TeO3)2", "space_group": "P-1", "property": "phonon spectrum", "method": {"name": "harmonic phonons by finite displacements in r²SCAN", "program": "Our DFT code for the forces and phonopy 4.13 for the interpolation, with our own scripts for the force constants and sums", "known_error": "In our tests of r²SCAN on insulators without moments, the highest optical frequency at Γ, without any longitudinal shift, was typically 1.3% from the measured one (91 crystals) and the entropy at 298 K 1.2% (62), with nine in ten within about 6 and 4%, but one soft polar mode was 30% too low."}, "notes": ["The force constants are from frozen waves at 8 distinct wavevectors, on a superlattice that is at least 10 Å across.", "The LO–TO splitting is from Born charges and ε∞ found by perturbation theory in our DFT code with r²SCAN.", "The optical frequencies at Γ are without the shift of the longitudinal modes.", "The sums over the modes are given whether or not the crystal survives to each temperature, and leave out anharmonicity and thermal expansion.", "The sums also lack the part of the 4f electrons that are held in the core.", "An instability between the calculated wavevectors could be missed, as could a weak one to a uniform strain.", "The Debye temperature is that of a Debye spectrum with the same mean frequency, and can lie far from the usual one, which rests on the sound waves.", "The dispersion's lines are in the reciprocal axes of the conventional cell, and run from Γ up to the wave that doubles the primitive cell. A point with * is interpolated, which is least sure for the lowest branches, and can make a real mode imaginary. At ζ = 0 the longitudinal modes have their shift for that direction.", "Wavevectors q are in the reciprocal axes of the conventional cell.", "Our tests of these vibrations against measurement had no crystal with a partly filled 4f shell in the core.", "The values leave out spin–orbit coupling.", "The remaining notes are on the crystal's structure and ground state.", "Ho is calculated as trivalent, with its 4f electrons held in the core, so their moment and levels are left out. Its PAW file is pslibrary's, regenerated with an added f projector that was set by agreement with VASP.", "The gap in r²SCAN is usually too narrow, but the 4f levels that are left out, above all Pr's and Tb's, can really lie inside a wide gap, and make the real one narrower still.", "The ground state's values with spin–orbit coupling are our DFT code's without it, plus the changes that VASP finds in r²SCAN, since our DFT code can't add it with our PAW files that hold 4f electrons in the core."], "values": {"has_imaginary_modes": false, "highest_frequency_cm-1": 1228, "optical_frequencies_at_gamma_cm-1": [69, 88, 96, 101, 102, 117, 121, 131, 134, 143, 147, 156, 165, 167, 170, 172, 180, 188, 194, 195, 198, 208, 218, 223, 228, 248, 254, 266, 291, 316, 364, 365, 410, 420, 427, 434, 460, 478, 485, 486, 585, 594, 597, 601, 633, 647, 660, 660, 703, 716, 770, 784, 998, 1012, 1064, 1096, 1132, 1136, 1153, 1165], "highest_longitudinal_frequency_at_gamma_cm-1": 1228, "frequencies_at_zone_boundary_cm-1": {"q = (0, 1/2, 0)": [31, 48, 59, 65, 87, 91, 92, 106, 119, 124, 131, 132, 134, 142, 161, 163, 170, 175, 180, 182, 190, 195, 197, 198, 202, 214, 235, 238, 242, 257, 268, 317, 324, 350, 387, 409, 418, 422, 432, 465, 480, 487, 487, 592, 594, 600, 601, 647, 651, 659, 669, 715, 726, 768, 788, 1004, 1010, 1092, 1098, 1130, 1137, 1149, 1184], "q = (0, 1/2, 1/2)": [39, 50, 54, 81, 85, 93, 94, 111, 112, 127, 132, 140, 144, 148, 150, 151, 162, 175, 176, 185, 186, 192, 194, 215, 215, 221, 223, 235, 238, 253, 274, 294, 322, 364, 365, 411, 418, 424, 439, 454, 484, 485, 503, 585, 596, 601, 605, 636, 648, 662, 667, 705, 717, 784, 788, 998, 1012, 1066, 1099, 1134, 1138, 1150, 1226], "q = (0, 0, 1/2)": [51, 54, 60, 71, 73, 87, 101, 110, 115, 123, 126, 134, 138, 146, 153, 157, 172, 176, 176, 186, 191, 194, 197, 198, 211, 216, 228, 239, 249, 260, 268, 313, 318, 352, 385, 415, 419, 422, 432, 469, 480, 486, 489, 591, 594, 595, 598, 649, 653, 662, 667, 712, 714, 774, 794, 1004, 1010, 1085, 1094, 1131, 1138, 1162, 1191], "q = (1/2, 0, 0)": [56, 63, 71, 80, 91, 102, 106, 111, 118, 118, 129, 131, 133, 146, 156, 159, 169, 169, 182, 185, 190, 193, 206, 208, 211, 214, 241, 244, 246, 250, 280, 290, 316, 351, 385, 409, 421, 431, 431, 459, 466, 487, 502, 592, 595, 597, 599, 657, 661, 662, 673, 696, 760, 770, 777, 1000, 1009, 1063, 1098, 1142, 1144, 1166, 1191], "q = (1/2, 1/2, 1/2)": [57, 67, 70, 80, 91, 94, 102, 112, 117, 122, 126, 133, 134, 142, 148, 168, 173, 174, 177, 183, 187, 198, 199, 207, 212, 220, 232, 243, 254, 261, 278, 280, 322, 351, 385, 422, 423, 426, 427, 460, 461, 486, 507, 591, 595, 596, 598, 653, 655, 662, 676, 696, 760, 770, 775, 999, 1009, 1063, 1099, 1139, 1145, 1176, 1181], "q = (1/2, 0, 1/2)": [66, 68, 73, 80, 83, 96, 98, 106, 112, 122, 123, 129, 138, 150, 150, 163, 169, 174, 174, 185, 187, 192, 203, 214, 215, 222, 239, 239, 259, 260, 275, 282, 320, 359, 380, 413, 418, 425, 435, 451, 474, 485, 504, 590, 593, 599, 599, 651, 656, 662, 667, 720, 752, 767, 777, 1001, 1007, 1065, 1089, 1145, 1146, 1163, 1198], "q = (1/2, 1/2, 0)": [68, 72, 77, 80, 94, 99, 102, 105, 107, 121, 128, 130, 134, 144, 151, 160, 169, 170, 177, 181, 194, 199, 201, 210, 217, 218, 229, 241, 257, 261, 282, 283, 320, 356, 378, 407, 420, 428, 442, 460, 467, 488, 495, 589, 593, 597, 600, 649, 655, 665, 669, 717, 751, 771, 774, 1002, 1007, 1066, 1088, 1138, 1156, 1170, 1182]}, "dispersion_cm-1": {"(ζ, 0, 0)": {"ζ = 0": [0, 0, 0, 69, 88, 96, 101, 102, 117, 121, 132, 134, 143, 149, 156, 167, 169, 171, 173, 182, 188, 195, 198, 201, 218, 218, 223, 237, 252, 266, 286, 298, 316, 364, 365, 411, 420, 434, 437, 460, 485, 486, 495, 588, 594, 598, 601, 643, 647, 660, 665, 716, 743, 771, 784, 998, 1012, 1064, 1096, 1136, 1153, 1165, 1186], "ζ = 1/4*": [39, 41, 61, 83, 90, 94, 103, 104, 120, 122, 131, 133, 135, 141, 157, 160, 164, 175, 177, 185, 190, 194, 197, 200, 215, 220, 230, 242, 258, 264, 271, 293, 318, 356, 377, 409, 419, 433, 435, 461, 472, 486, 502, 590, 595, 596, 601, 646, 659, 662, 664, 706, 754, 767, 783, 999, 1010, 1063, 1099, 1140, 1149, 1164, 1188], "ζ = 1/2": [56, 63, 71, 80, 91, 102, 106, 111, 118, 118, 129, 131, 133, 146, 156, 159, 169, 169, 182, 185, 190, 193, 206, 208, 211, 214, 241, 244, 246, 250, 280, 290, 316, 351, 385, 409, 421, 431, 431, 459, 466, 487, 502, 592, 595, 597, 599, 657, 661, 662, 673, 696, 760, 770, 777, 1000, 1009, 1063, 1098, 1142, 1144, 1166, 1191]}, "(0, ζ, 0)": {"ζ = 0": [0, 0, 0, 69, 88, 96, 101, 102, 117, 124, 134, 134, 143, 149, 156, 165, 167, 169, 172, 181, 188, 194, 198, 203, 218, 219, 223, 235, 248, 260, 266, 316, 328, 364, 371, 410, 420, 427, 434, 460, 479, 486, 486, 587, 594, 601, 603, 647, 651, 660, 666, 716, 727, 772, 784, 1003, 1012, 1090, 1096, 1133, 1136, 1153, 1180], "ζ = 1/4*": [21, 30, 49, 68, 76, 91, 99, 113, 117, 119, 128, 133, 143, 149, 159, 164, 165, 172, 175, 180, 190, 195, 196, 201, 211, 218, 225, 237, 245, 257, 269, 316, 326, 355, 380, 411, 420, 422, 435, 463, 479, 487, 487, 589, 595, 599, 603, 647, 651, 659, 668, 715, 727, 769, 787, 1004, 1011, 1091, 1097, 1131, 1137, 1151, 1182], "ζ = 1/2": [31, 48, 59, 65, 87, 91, 92, 106, 119, 124, 131, 132, 134, 142, 161, 163, 170, 175, 180, 182, 190, 195, 197, 198, 202, 214, 235, 238, 242, 257, 268, 317, 324, 350, 387, 409, 418, 422, 432, 465, 480, 487, 487, 592, 594, 600, 601, 647, 651, 659, 669, 715, 726, 768, 788, 1004, 1010, 1092, 1098, 1130, 1137, 1149, 1184]}, "(0, 0, ζ)": {"ζ = 0": [0, 0, 0, 69, 88, 96, 101, 103, 117, 122, 131, 134, 143, 155, 156, 166, 167, 169, 173, 187, 188, 194, 198, 207, 215, 218, 223, 229, 254, 257, 266, 314, 316, 364, 373, 410, 420, 427, 434, 460, 485, 486, 494, 586, 594, 597, 601, 647, 655, 660, 664, 711, 716, 784, 784, 1002, 1012, 1083, 1096, 1135, 1136, 1153, 1196], "ζ = 1/4*": [30, 33, 44, 68, 87, 89, 98, 112, 117, 122, 125, 131, 144, 149, 159, 161, 164, 172, 182, 184, 190, 194, 200, 201, 210, 218, 227, 235, 252, 259, 266, 312, 319, 356, 381, 413, 418, 425, 434, 464, 482, 488, 491, 588, 594, 596, 600, 648, 654, 660, 666, 711, 716, 777, 791, 1003, 1011, 1084, 1095, 1132, 1137, 1157, 1194], "ζ = 1/2": [51, 54, 60, 71, 73, 87, 101, 110, 115, 123, 126, 134, 138, 146, 153, 157, 172, 176, 176, 186, 191, 194, 197, 198, 211, 216, 228, 239, 249, 260, 268, 313, 318, 352, 385, 415, 419, 422, 432, 469, 480, 486, 489, 591, 594, 595, 598, 649, 653, 662, 667, 712, 714, 774, 794, 1004, 1010, 1085, 1094, 1131, 1138, 1162, 1191]}}, "density_of_states": {"bin_width_cm-1": 100, "percent_of_modes": [10, 26, 15, 5, 12, 6, 8, 6, 0, 1, 5, 6, 0]}, "mean_frequency_cm-1": 424, "mean_frequency_by_element_cm-1": {"Ho": 130, "Zn": 178, "Te": 189, "S": 688, "O": 479}, "debye_temperature_of_the_mean_frequency_K": 813, "widest_gap_cm-1": 202, "branch_groups": [{"branches": 33, "range_cm-1": [0, 330], "kinetic_energy_percent": {"O": 51, "Ho": 18, "Te": 16}}, {"branches": 2, "range_cm-1": [348, 388], "kinetic_energy_percent": {"O": 94}}, {"branches": 4, "range_cm-1": [405, 442], "kinetic_energy_percent": {"O": 95}}, {"branches": 4, "range_cm-1": [451, 515], "kinetic_energy_percent": {"O": 95}}, {"branches": 4, "range_cm-1": [585, 607], "kinetic_energy_percent": {"O": 78, "S": 22}}, {"branches": 8, "range_cm-1": [633, 796], "kinetic_energy_percent": {"O": 88}}, {"branches": 2, "range_cm-1": [998, 1012], "kinetic_energy_percent": {"O": 97}}, {"branches": 2, "range_cm-1": [1062, 1108], "kinetic_energy_percent": {"O": 61, "S": 39}}, {"branches": 4, "range_cm-1": [1130, 1228], "kinetic_energy_percent": {"O": 56, "S": 44}}], "zero_point_energy_meV_per_atom": 78.8, "vibrational_free_energy_meV_per_atom": {"50 K": 79, "100 K": 77, "200 K": 66, "298 K": 49, "600 K": -39, "1000 K": -207}, "vibrational_entropy_J_per_K_mol_atoms": {"50 K": 1.8, "100 K": 6.0, "200 K": 13.9, "298 K": 20.3, "600 K": 34.4, "1000 K": 46.1}, "isochoric_heat_capacity_J_per_K_mol_atoms": {"50 K": 3.7, "100 K": 8.6, "200 K": 14.3, "298 K": 17.7, "600 K": 22.2, "1000 K": 23.8}, "isochoric_specific_heat_at_298_K_J_per_g_K": 0.395, "mean_on_site_force_constant_N_per_m": {"Ho": 212, "Zn": 152, "Te": 493, "S": 1237, "O": 305}, "rms_displacement_along_one_axis_at_298_K_Å": {"Ho": 0.079, "Zn": 0.089, "Te": 0.081, "S": 0.082, "O": 0.106}, "rms_displacement_along_one_axis_at_0_K_Å": {"Ho": 0.032, "Zn": 0.043, "Te": 0.034, "S": 0.042, "O": 0.061}, "rms_displacement_by_axis_at_298_K_Å": {"Ho": {"a": 0.08, "b": 0.077, "c": 0.078}, "Zn": {"a": 0.084, "b": 0.098, "c": 0.088}, "Te": {"a": 0.075, "b": 0.083, "c": 0.078}, "S": {"a": 0.089, "b": 0.078, "c": 0.076}, "O": {"a": 0.11, "b": 0.106, "c": 0.102}}}, "structure": {"cell": {"a": 5.232, "b": 7.776, "c": 8.055, "alpha": 64.27, "beta": 73.24, "gamma": 85.44}, "sites": [["Ho", "2i", 0.0775, 0.2518, 0.5177], ["Zn", "1a", 0, 0, 0], ["Te", "2i", 0.4847, 0.7255, 0.1625], ["S", "2i", 0.2408, 0.7538, 0.7483], ["O", "2i", 0.1092, 0.5913, 0.751], ["O", "2i", 0.1336, 0.77, 0.9304], ["O", "2i", 0.1785, 0.9249, 0.5865], ["O", "2i", 0.2479, 0.5593, 0.3958], ["O", "2i", 0.2487, 0.923, 0.1686], ["O", "2i", 0.2783, 0.1943, 0.7459], ["O", "2i", 0.4686, 0.2672, 0.2871]], "relaxed_in": "r²SCAN", "starting_structure": "a calculated one from the Materials Project"}, "ground_state": {"method": "r²SCAN", "program": "our DFT code", "energy_above_hull_meV_per_atom": 0, "magnetic_order_without_4f_moments": "none"}, "notes_on_the_results": {"notes": ["The zone's boundary is listed only where a wave doubles the cell. The softest mode there has 34% of its kinetic energy on Ho, 30% on O, 20% on Te and 10% on S, and moves the atoms mostly along a. O moves furthest."]}, "run_times": {"this_property": ["Our DFT code, r²SCAN single point, 308 runs: from 8 s (21 atoms, 64 k-points) to 40 s (42 atoms, 32 k-points) on 16 vCPUs, summing to 1.9 h.", "Our DFT code, r²SCAN DFPT permittivity and Born charges with their ground state (21 atoms, 45 k-points): 2.2 min on 16 vCPUs (AMD EPYC).", "phonopy, phonon spectrum and thermal properties from given force constants (21 atoms): 10 s on 4 vCPUs (AMD EPYC).", "phonopy, phonon density of states from given force constants (21 atoms): 5 s on 4 vCPUs (AMD EPYC).", "phonopy, phonon dispersion from given force constants (21 atoms): 2 s on 4 vCPUs (AMD EPYC).", "Together these used 32 vCPU-hours."]}}